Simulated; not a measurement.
{"formula": "CdMnV2O7", "space_group": "C2", "property": "magnetic ground state among collinear orders", "method": {"name": "r²SCAN+U (U = 1.7 eV on Mn and 1 eV on V)", "program": "dft", "known_error": "On oxides and halides with a U in our tests, it told rightly whether a magnet has a net moment or is an antiferromagnet in 158 of 184, missed measured ordered moments by 0.3 μB on average, and gave an order to 10 of 11 that really have none. Its competing phases and elements may have used any of our builds. Put on one zero, their energies agreed within 0.13 meV per atom in nine of ten, but about one magnetic run in fifty ended in another state."}, "notes": ["The moments are spins alone, and a site's is that within a sphere whose radius is about 0.4 of its atom's shortest bond.", "In our tests on oxides of divalent Mn or Ni, the gap in r²SCAN with a U was mostly too narrow, by up to 1.8 eV."], "caution": "Some of these results are doubtful; see the notes after them.", "values": {"magnetic_order": "antiferromagnetic", "kind_of_order_is_decided_in_this_method": true, "net_moment_μB_per_formula_unit": 0.0, "site_moments_μB": {"Mn": [4.18, -4.18], "V": [0.04, -0.04]}, "list_of_orders": [{"order": "the ground state's order (spins opposed in all of the Mn–Mn pairs at 4.96 Å and none at 5.61 Å)", "energy_meV_per_magnetic_atom": -0.5}, {"order": "parallel spins", "energy_meV_per_magnetic_atom": 0}, {"order": "spins opposed in all of the Mn–Mn pairs at 4.96 Å and half at 5.61 Å", "energy_meV_per_magnetic_atom": 0.3}, {"order": "spins opposed in all of the Mn–Mn pairs at 4.96 Å and all at 5.61 Å", "energy_meV_per_magnetic_atom": 1.0}]}, "structure": {"cell": {"a": 6.913, "b": 8.828, "c": 4.96, "beta": 103.27}, "sites": [["Cd", "2a", 0, 0, 0], ["Mn", "2a", 0, 0.3853, 0], ["V", "4c", 0.2284, 0.7026, 0.4069], ["O", "2b", 0, 0.7295, 0.5], ["O", "4c", 0.1006, 0.1985, 0.284], ["O", "4c", 0.2161, 0.5393, 0.2262], ["O", "4c", 0.2471, 0.3553, 0.7945]], "relaxed_in": "r²SCAN+U (U = 1.7 eV on Mn and 1 eV on V)", "starting_structure": "a calculated one from the Open Quantum Materials Database"}, "ground_state": {"method": "r²SCAN+U", "program": "dft", "energy_above_hull_meV_per_atom": 1}, "notes_on_the_results": {"notes": ["By their coarse meshes of k-points, the list's energies can be several meV off.", "Spins are opposed in all of the Mn–Mn pairs at 4.96 Å and in none at 5.61 Å. The spins form alternating (001) layers, 4.8 Å apart.", "This is the lowest state found from seven collinear starts. The list's distances and energies, per Mn, are from rougher runs with fewer k-points, on the structure relaxed from parallel spins. With the full k-points, and relaxed only where that promised a gain, this state lies 0.5 meV per Mn below parallel spins. Relaxing this order promised next to no gain, so its structure is the one to which the parallel start relaxed. The list leaves out further states, from +1.0 up."]}}